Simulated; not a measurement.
{"formula": "Al17O21N3", "space_group": "P1", "property": "point defect", "of": {"defect": "F on O's site", "site": ["O", "1a", 0.8399, 0.5764, 0.8219]}, "method": {"name": "HSE06 supercell at one k-point, with the atoms held where r²SCAN left them after a search in PBEsol, and corrected for its size", "program": "VASP 6.6.1, with our DFT code for the band gap and the permittivities, and pydefect 0.10.1 for the correction"}, "notes": ["Charges from +1 to −1 were calculated, in a supercell of 82 atoms whose images lie 9.6 Å apart. There, at one mean-value k-point, away from Γ, VASP relaxed 13 defect structures with PBEsol, and then, with r²SCAN, the best at each charge that the defect held. A relaxation stops, often at its first step in the second functional, once it is predicted to gain under 4 meV more in the first or 8 meV in the second, and that gain is counted. One that runs out of steps may have up to 50 meV left. The size correction (after Kumagai and Oba) uses a static permittivity of 8.9 to 9.5 by axis. Of three sites it is on the one that is lowest at a charge of +1, by 0.75 and 0.90 eV in PBEsol. Its other charges were started only there, and on another site its levels may differ. Of the 21 sites that O has, only three were calculated.", "Only the nearest neighbours are listed, so longer bonds may be left out.", "The remaining notes are on the crystal's structure and ground state.", "The gap in r²SCAN is typically 20 to 30% too narrow, by our tests."], "caution": "Some of these results are doubtful; see the notes after them.", "values": {"host_band_gap_eV": 5.87, "stable_charges": null, "transition_levels": [{"charges": "+1/-1", "above_valence_band_eV": null, "below_conduction_band_eV": null}]}, "structure": {"cell": {"a": 5.656, "b": 7.923, "c": 9.643, "alpha": 66.24, "beta": 73, "gamma": 89.6}, "sites": [["Al", "1a", 0, 0, 0], ["Al", "1a", 0.0035, 0.9971, 0.5058], ["Al", "1a", 0.0824, 0.7012, 0.8335], ["Al", "1a", 0.1705, 0.1707, 0.6706], ["Al", "1a", 0.1809, 0.6571, 0.1637], ["Al", "1a", 0.2632, 0.6252, 0.5082], ["Al", "1a", 0.3358, 0.3366, 0.8489], ["Al", "1a", 0.3517, 0.3309, 0.3306], ["Al", "1a", 0.419, 0.0327, 0.1677], ["Al", "1a", 0.5026, 0.9963, 0.5072], ["Al", "1a", 0.5951, 0.9652, 0.8413], ["Al", "1a", 0.6521, 0.6619, 0.6833], ["Al", "1a", 0.6692, 0.6589, 0.1627], ["Al", "1a", 0.744, 0.3687, 0.505], ["Al", "1a", 0.8243, 0.3295, 0.8465], ["Al", "1a", 0.8287, 0.8228, 0.3447], ["Al", "1a", 0.9233, 0.294, 0.1779], ["O", "1a", 0.0096, 0.2475, 0.0021], ["O", "1a", 0.0145, 0.2391, 0.5029], ["O", "1a", 0.1456, 0.904, 0.1723], ["O", "1a", 0.1682, 0.4164, 0.1891], ["O", "1a", 0.1678, 0.4046, 0.6833], ["O", "1a", 0.1694, 0.9242, 0.6612], ["O", "1a", 0.3206, 0.089, 0.843], ["O", "1a", 0.3272, 0.0814, 0.3427], ["O", "1a", 0.338, 0.5754, 0.8327], ["O", "1a", 0.3429, 0.5828, 0.3256], ["O", "1a", 0.4944, 0.7577, 0.0202], ["O", "1a", 0.504, 0.2407, 0.9958], ["O", "1a", 0.6619, 0.4175, 0.6837], ["O", "1a", 0.6679, 0.4205, 0.1813], ["O", "1a", 0.6804, 0.9111, 0.6662], ["O", "1a", 0.6897, 0.9046, 0.1726], ["O", "1a", 0.8415, 0.0676, 0.3468], ["O", "1a", 0.8399, 0.5764, 0.8219], ["O", "1a", 0.8477, 0.5951, 0.326], ["O", "1a", 0.9982, 0.7589, 0.5003], ["O", "1a", 1.0001, 0.7455, 0.0138], ["N", "1a", 0.4823, 0.2355, 0.5063], ["N", "1a", 0.5239, 0.7585, 0.506], ["N", "1a", 0.8615, 0.0944, 0.8359]], "relaxed_in": "r²SCAN", "starting_structure": "a calculated one from the Materials Project"}, "ground_state": {"method": "r²SCAN", "program": "our DFT code", "energy_above_hull_meV_per_atom": 52, "magnetic_order": "none"}, "notes_on_the_results": {"notes": ["VASP then ran HSE06 on four of the defect's structures and on the perfect cell, with the atoms held. Those are the states that were stable in r²SCAN or might become so, and the hybrid hasn't tested any other charge. The valence-band top is the perfect cell's highest level, moved by r²SCAN's step from its k-point to the true top, and the gap of 5.9 eV is HSE06's by our DFT code.", "As the Fermi level rises through the gap, the defect's charge seems to go from +1 to −1. (+1/−1) isn't settled: at a charge of 0, the study in r²SCAN, with self-interaction taken out, traps its electron, and the hybrid binds it less than that study does, and by under 0.6 eV if at all, on a structure from that study. Whatever that state's energy, the charges +1 and −1 cross 5.33 eV above the valence-band top and 0.54 eV below the conduction-band bottom, so the donor level is at least that deep. The charge of −1 may not be stable at all, since the state at a charge of 0 may lie lower.", "Counting from the valence-band top, the study from r²SCAN's energies, in the same gap, has (+1/0) at 5.12 eV; (0/−1) unsettled at 5.85 eV. That study's energy at a charge of 0 isn't plain r²SCAN's, whose self-interaction tends to spread a carrier. The trapped electron's energy is taken from its orbital, as calculated in the same structure without that carrier. Not all of that study's levels are settled.", "At a charge of +1, it has 3 Al at 1.82 to 2.09 Å, where O had 3 Al at 1.75 to 1.87 Å. At a charge of −1, it has 2 Al at 1.87 to 1.92 Å, where O had 3 Al at 1.75 to 1.87 Å (of which 1 Al is now 2.76 Å away), and one Al atom has moved 0.9 Å away from the defect's site.", "With self-interaction taken out, the study in r²SCAN traps an electron 0.75 eV from the conduction-band bottom, at a charge of 0. Methods can differ by half an eV or more on such a carrier, even on one structure.", "These further numbers aren't settled. A state at a charge of 0 isn't counted, since a carrier is bound less than in r²SCAN with its self-interaction taken out. If it is counted, then by HSE06's own states, at +1, 0 and −1, the metastable (+1/0) lies 0.41 eV below the conduction-band bottom.", "HSE06 often makes so wide a gap too narrow, by a few tenths of an eV or, in the widest, by over 2 eV, so levels may lie further from one edge or both than is given, and one just inside the true gap may be missed."], "on_the_method": {"known_error": "Twenty donors' levels were 0.13 eV from measured ones on average, but the eight deeper than 0.1 eV were 0.3 off and the worst 1.2."}}, "run_times": {"this_property": ["Our DFT code, r²SCAN single point (41 atoms, 36 k-points): 31 s on 4 vCPUs (Intel Xeon 6975P-C).", "Our DFT code, HSE06 single point with band energies (41 atoms, 16 k-points, bands at 2 k-points): 3.2 min on 16 vCPUs (AMD EPYC).", "Our DFT code, r²SCAN single point with band energies (41 atoms, 54 k-points, bands at 4 k-points): 38 s on 4 vCPUs (AMD EPYC 9R45).", "Our DFT code, r²SCAN DFPT Γ-point phonons, permittivity and Born charges with their ground state (41 atoms, 36 k-points, further k-points of its own for the field's response): 2.4 min on 16 vCPUs (AMD EPYC).", "pydefect, finite-size charge corrections, 18 runs: 2 to 4 s each on 4 vCPUs, summing to 53 s.", "Its runs, timed or not, include those on the perfect crystal, and the semilocal search for the defect's structures."]}}